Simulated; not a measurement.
{"material": "a (001) superlattice of perovskite SrTiO₃ and LaAlO₃, with 2 and 2 planes of cations in turn, stress-free", "wanted": "its permittivity, soft modes and gap, as a capacitor's dielectric", "series": ["a (001) superlattice of perovskite SrTiO₃ and another oxide, with 2 and 2 planes of cations in turn, stress-free: that oxide changes", "a (001) superlattice of perovskite SrTiO₃ and LaAlO₃, stress-free: the number of planes of each changes", "a (hkl) superlattice of perovskite SrTiO₃ and LaAlO₃, with 2 and 2 planes of cations in turn, stress-free: the layers' plane changes"], "method": "Plane-wave PAW DFT in VASP 6.6.1 (a patched build, r10), at 0 K and without spin, in a neutral periodic cell, Sr₄La₄Ti₄Al₄O₂₄. It has a cutoff of 600 eV, mostly the GW potentials, a correction for Pulay stress, and 8 k-points, moved a quarter of a step off Γ. The learned potential PET-MAD searched for distortions from 34 shaken starts, and PBEsol relaxed its lowest minimum. Each functional relaxed the atoms and the lattice itself, and went on downhill wherever a vibration at Γ was unstable, alone or with a strain, whose stiffness was taken from the learned potential. So only distortions with this cell's period were tried. Force constants are by central differences: along all 117 directions in PBEsol, and along the soft and polar ones (22 in r²SCAN+rVV10 and 24 in the LDA) in the others, with PBEsol's between the rest. Optical permittivities and Born charges are by perturbation theory, which VASP doesn't have for meta-GGAs. So each permittivity that is labelled r²SCAN+rVV10 has that functional's structure and forces, but PBEsol's optical part and Born charges on that structure. For fields of 1 MV/cm, the atoms are relaxed at fixed strain under the field's forces on their zero-field Born charges, with the symmetry that the field leaves. Gaps are on a finer mesh through Γ. A hybrid's is for the r²SCAN+rVV10 structure, as PBEsol's gap there plus the hybrid's change from it on a coarse mesh. The dielectric-dependent hybrid is PBE0 with its share of exact exchange set to 1 over PBEsol's mean optical permittivity there.", "definitions": "Permittivities are relative and at fixed strain, for one domain with classical ions at 0 K, and have no part from moving walls, hopping defects or carriers. a, b and c are the conventional axes of the ideal perovskite structure, as this cell deforms them. Where it shears them, values along a, b and c are along the three perpendicular directions that lie nearest to them. A mean is a third of the trace. A numerical range is for every force constant being 0.1 eV/Å² stiffer or softer, and a permittivity is given as over a value where a direction that carries a dipole is too flat to resolve. The permittivity between two fields is the change in electric displacement over the change in field, each applied to the relaxed cell. An axis's soft mode is the lowest transverse vibration that gives at least a tenth of the ions' permittivity along it, or else the one that gives most. Where several give about a tenth, a slight change in the forces can change which that is. A negative frequency is an imaginary one. A polar distortion is one that allows a polarisation which the ions on their ideal sites wouldn't, and may be only a dopant's off-centring. Shifts are from the nearest ideal sites, less the anions' mean shift. Their polarisation has no part from the electrons, and includes that of the atoms that move around a dopant or vacancy, which isn't ferroelectricity. Space groups hold within 0.012 Å, and coordinations are Hoppe's effective ones. A cell's framework is the bonds of the cations on Ti's sites, up to 1.3 times each one's mean length. The cell counts as its phase while it keeps most of the ideal framework's bonds, gains few others, and keeps roughly its shape, so it may be tilted, distorted, or rebuilt around a dopant.", "known_errors": ["Against measurements, where the first method is judged by marks that were set beforehand. In these checks alone, a cell with any polar distortion counts as having a 1/ε of 0, since none of the measured crystals is ferroelectric.", "1/ε of titanates and KTaO₃ at room temperature, in r²SCAN+rVV10, PBEsol and the LDA: 5 values are off by a mean 46%, 61% and 32%, or with signs −43%, −61% and −12% (mark 20%). That misses. Scored again afterwards, with each polar cell's own permittivity: 5 values are off by a mean 36%, 42% and 32%, or with signs −33%, −41% and −12%.", "1/ε of rutile, titanates and BaZrO₃ under 50 K, in r²SCAN+rVV10, PBEsol and the LDA: 6 values are off by a mean 32%, 49% and 31%, or with signs −27%, −49% and −2.7% (mark 20%). That misses.", "1/ε between undoped oxides or their axes, in r²SCAN+rVV10, PBEsol and the LDA: 20 changes are off by 23%, 24% and 26% of their mean size (mark 50%); the sign is right in 20, 20 and 20 of 20 (mark 80%). That passes. Scored again afterwards, with each polar cell's own permittivity: 20 changes are off by 24%, 26% and 26% of their mean size; the sign is right in 20, 19 and 20 of 20.", "Whether a crystal, alloy or strained film is ferroelectric when cold, in r²SCAN+rVV10, PBEsol and the LDA: it's right in 17, 15 and 17 of 19 (mark 80%). That passes.", "SrTiO₃'s permittivity between ±1 MV/cm at room temperature, from a fit that is probably extrapolated, and which of two directions in rutile a field lowers more, in r²SCAN+rVV10, PBEsol and the LDA: 1 value is off by 39%, 54% and 17%, or with signs 39%, 54% and 17% (mark 30%); the sign is right in 1, 1 and 1 of 1 (mark 100%). That misses.", "Undoped oxides' soft modes at room temperature, in r²SCAN+rVV10, PBEsol and the LDA: 11 values are off by a mean 17%, 27% and 15%, or with signs −14%, −27% and −9% (mark 15%). That misses.", "Undoped oxides' lattice constants at room temperature, in r²SCAN+rVV10, PBEsol and the LDA: 12 values are off by a mean 0.2%, 0.3% and 1.2%, or with signs −0.2%, −0.3% and −1.2% (mark 0.5%). That passes.", "Undoped oxides' optical permittivity, which for the first method is PBEsol's on its structure, in r²SCAN+rVV10, PBEsol and the LDA: 7 values are off by a mean 15%, 16% and 15%, or with signs 15%, 16% and 15% (mark 10%). That misses.", "Undoped oxides' gaps, mostly optical ones, in HSE06, the dielectric-dependent hybrid, r²SCAN+rVV10, PBEsol and the LDA: 18 values are off by a mean 8%, 6%, 29%, 42% and 40%, or with signs −2.6%, 3.0%, −29%, −42% and −40% (mark 10%); 11 changes are off by 38%, 20%, 38%, 48% and 43% of their mean size (mark 50%); the sign is right in 10, 11, 10, 9 and 10 of 11 (mark 80%). That passes.", "No superlattice has a check against measurements.", "Undoped SrTiO₃ is slightly ferroelectric here in r²SCAN+rVV10 and PBEsol, but not in the LDA, so a change that undoes this can raise its permittivity. The real crystal isn't polar even when cold, because of its ions' quantum motion, which is left out here.", "A ferroelectric cell's permittivity is that of one frozen domain. So a dopant or strain that makes it more polar can lower it here, and yet raise it at room temperature, by bringing the Curie point nearer. No such permittivity has a check against measurements.", "A finer k-mesh moved a soft mode's force constant by up to 0.1 eV/Å² in rutile, anatase and SrTiO₃, which is about 3% of a permittivity of 100, and 30% of one of 1,000. Equivalent axes can differ by as much. Four cases were repeated whole on finer meshes, which moved their gaps by under 1%.", "In the first 63 repeats in Quantum ESPRESSO, with other potentials, PBEsol's 1/ε differed by a median 3%. Soft crystals differed more: KTaO₃'s permittivity was about 330 here and 2,500 there, and BaO's 109 and 75.", "The learned potential slightly favours polar forms. Of the first 135 cells that were searched again from another seed, two ended lower, by 1 and 4 meV per formula unit. "], "doubts": ["Some of these results are doubtful; see the notes after them."], "static_permittivity_normal_to_the_layers": {"r²SCAN+rVV10": 30.4, "PBEsol": 32.6, "LDA": 30.2}, "static_permittivity_along_a_b_c": {"r²SCAN+rVV10": [63.0, 63.0, 30.4], "PBEsol": ["over 70", "over 70", 32.6], "LDA": [61.1, 61.1, 30.2]}, "mean_static_permittivity": {"r²SCAN+rVV10": 52.1, "PBEsol": "over 58", "LDA": 50.8}, "optical_permittivity_along_a_b_c": {"PBEsol on the r²SCAN+rVV10 structure": [5.45, 5.45, 5.2], "PBEsol": [5.43, 5.43, 5.21], "LDA": [5.44, 5.44, 5.21]}, "normal to the layers": {"static_permittivity's_numerical_range": {"r²SCAN+rVV10": [29.7, 31.1], "PBEsol": [31.8, 33.5], "LDA": [29.6, 30.9]}, "permittivity_between_fields_of_±1_MV_per_cm": {"r²SCAN+rVV10": 30.4, "PBEsol": 32.5, "LDA": 30.2}, "polarisation_gained_in_each_field_uC_per_cm2": {"r²SCAN+rVV10": [2.63, 2.58], "PBEsol": [2.82, 2.76], "LDA": [2.6, 2.57]}, "energy_stored_in_each_field_J_per_cm3": {"r²SCAN+rVV10": [1.33, 1.28], "PBEsol": [1.41, 1.37], "LDA": [1.3, 1.28]}}, "soft_mode_along_a_b_c_per_cm": {"r²SCAN+rVV10": [154, 154, 136], "PBEsol": [-19, -19, 137], "LDA": [156, 156, 142]}, "its_share_of_the_ions'_permittivity": {"r²SCAN+rVV10": [0.41, 0.41, 0.23], "PBEsol": [0.15, 0.15, 0.3], "LDA": [0.34, 0.34, 0.32]}, "the_cell's_lowest_and_highest_optical_vibration_per_cm": {"PBEsol": [-19, 837]}, "gap_eV": {"r²SCAN+rVV10": 2.08, "PBEsol": 1.75, "LDA": 1.71, "HSE06": 3.18, "dielectric-dependent hybrid": 3.35}, "dielectric-dependent_hybrid's_share_of_exact_exchange": 0.186, "space_group": {"r²SCAN+rVV10": "P4bm, whose arrangement is itself polar", "PBEsol": "P4bm, whose arrangement is itself polar", "LDA": "P4bm, whose arrangement is itself polar"}, "a_b_c_A": {"r²SCAN+rVV10": [3.828, 3.828, 3.869], "PBEsol": [3.82, 3.82, 3.869], "LDA": [3.787, 3.787, 3.835]}, "angles_deg": {"r²SCAN+rVV10": [90.0, 90.0, 90.0], "PBEsol": [90.0, 90.0, 90.0], "LDA": [90.0, 90.0, 90.0]}, "volume_per_formula_unit_A3": {"r²SCAN+rVV10": 56.69, "PBEsol": 56.47, "LDA": 55.01}, "mean_polar_shift_of_Ti_along_a_b_c_A": {"r²SCAN+rVV10": [0.0, 0.0, -0.089], "PBEsol": [0.0, 0.0, -0.084], "LDA": [0.0, 0.0, -0.08]}, "polarisation_of_the_ions'_shifts_by_formal_charges_uC_per_cm2": {"r²SCAN+rVV10": 4.4, "PBEsol": 4.5, "LDA": 3.8}, "mean_angle_at_the_anions_that_join_octahedra_deg": {"r²SCAN+rVV10": 172.2, "PBEsol": 170.8, "LDA": 171.0}, "what_explains_them_in_r²SCAN+rVV10": {"by_element": {"Sr": {"mean_bond_A": 2.704, "shortest_bond_A": 2.561, "coordination": 11.1, "largest_shift_A": 0.19, "mean_PBEsol_born_charge_along_a_b_c_e": [2.53, 2.53, 2.72]}, "La": {"mean_bond_A": 2.655, "shortest_bond_A": 2.51, "coordination": 11.1, "largest_shift_A": 0.17, "mean_PBEsol_born_charge_along_a_b_c_e": [4.38, 4.38, 4.41]}, "Ti": {"mean_bond_A": 1.934, "shortest_bond_A": 1.852, "coordination": 5.7, "largest_shift_A": 0.17, "mean_PBEsol_born_charge_along_a_b_c_e": [6.92, 6.92, 5.3]}, "Al": {"mean_bond_A": 1.908, "shortest_bond_A": 1.844, "coordination": 6.0, "largest_shift_A": 0.07, "mean_PBEsol_born_charge_along_a_b_c_e": [2.94, 2.94, 3.49]}, "O": {"largest_shift_A": 0.37, "mean_PBEsol_born_charge_along_a_b_c_e": [-2.8, -2.8, -2.65]}}, "framework's_bonds": {"ideal": 48, "lost": 0, "new": 0}, "valence_edge": {"over_the_mean_potential_at_the_oxygen_cores_eV": 122.35, "elements'_shares": {"O": 0.95}}, "conduction_edge": {"over_the_mean_potential_at_the_oxygen_cores_eV": 124.43, "elements'_shares": {"Ti": 0.96}}}, "changes": {"from": "perovskite SrTiO₃, stress-free", "1000 over the mean static permittivity": {"r²SCAN+rVV10": 17.7, "PBEsol": 12.1, "LDA": 18.2, "methods_agree_on_the_sign": "yes", "note": "In PBEsol this change is only an estimate, since a direction in this cell is too flat to resolve. With a force constant of 0.02 eV/Å² there, 1000 over that cell's permittivity is 15.2, but it could be from 0 to 17.4."}, "the gap, in eV": {"r²SCAN+rVV10": -0.3, "PBEsol": -0.37, "LDA": -0.27, "HSE06": -0.31, "dielectric-dependent hybrid": -0.07, "methods_agree_on_the_sign": "yes"}}, "r²SCAN+rVV10_structure": {"cell_A": [[3.828, 3.828, 0.0], [3.828, -3.828, 0.0], [0.0, 0.0, -15.476]], "fractional_positions": {"Sr": "0.0000 0.0000 0.7556; 0.0000 0.0000 0.0114; 0.5000 0.5000 0.7556; 0.5000 0.5000 0.0114", "La": "0.0000 0.0000 0.4885; 0.0000 0.0000 0.2449; 0.5000 0.5000 0.4885; 0.5000 0.5000 0.2449", "Ti": "0.0000 0.5000 0.8849; 0.0000 0.5000 0.6250; 0.5000 0.0000 0.8849; 0.5000 0.0000 0.6250", "Al": "0.0000 0.5000 0.3703; 0.0000 0.5000 0.1289; 0.5000 0.0000 0.3703; 0.5000 0.0000 0.1289", "O": "0.0000 0.5000 0.7457; 0.0000 0.5000 0.4942; 0.0000 0.5000 0.2511; 0.0000 0.5000 0.0045; 0.2305 0.2305 0.8755; 0.5000 0.0000 0.7457; 0.2968 0.2968 0.6173; 0.5000 0.0000 0.4942; 0.2316 0.2316 0.3737; 0.5000 0.0000 0.2511; 0.2555 0.2555 0.1310; 0.5000 0.0000 0.0045; 0.2695 0.7305 0.8755; 0.2032 0.7968 0.6173; 0.2684 0.7316 0.3737; 0.2445 0.7555 0.1310; 0.7305 0.2695 0.8755; 0.7695 0.7695 0.8755; 0.7968 0.2032 0.6173; 0.7032 0.7032 0.6173; 0.7316 0.2684 0.3737; 0.7684 0.7684 0.3737; 0.7555 0.2445 0.1310; 0.7445 0.7445 0.1310"}}, "notes_on_the_results": {"doubts": ["In PBEsol a vibration is so flat that the space group, and the directions of any tilts or polarisation, aren't settled."]}, "run_times": ["a search with the learned potential PET-MAD, 3 runs (20 to 40 atoms): 97 to 165 s each on 16 vCPUs (AMD EPYC).", "PBEsol relaxation in VASP, 2 runs (40 atoms): 242 to 347 s each on 32 vCPUs (AMD EPYC, Intel Xeon).", "PBEsol forces on displaced atoms in VASP, 3 runs (40 atoms): 930 to 1,709 s each on 32 vCPUs (AMD EPYC, Intel Xeon).", "r²SCAN+rVV10 relaxation in VASP, 2 runs (40 atoms): 666 to 1,588 s each on 32 vCPUs (AMD EPYC, Intel Xeon).", "PBEsol permittivity and Born charges by perturbation theory in VASP, 2 runs (40 atoms): 1,504 to 1,601 s each on 32 vCPUs (AMD EPYC).", "r²SCAN+rVV10 forces on displaced atoms in VASP, 4 runs (40 atoms): 783 to 2,198 s each on 32 vCPUs (AMD EPYC).", "r²SCAN+rVV10 relaxation under constant forces in VASP, 3 runs (40 atoms): 855 to 1,670 s each on 32 vCPUs (AMD EPYC, Intel Xeon).", "r²SCAN+rVV10 levels on a fine mesh in VASP (40 atoms): 400 s on 32 vCPUs (Intel Xeon).", "PBEsol relaxation under constant forces in VASP, 2 runs (40 atoms): 253 to 310 s each on 32 vCPUs (AMD EPYC).", "PBEsol levels on a fine mesh in VASP, 2 runs (40 atoms): 229 to 459 s each on 32 vCPUs (AMD EPYC).", "LDA relaxation in VASP (40 atoms): 447 s on 32 vCPUs (AMD EPYC).", "LDA forces on displaced atoms in VASP, 2 runs (40 atoms): 220 to 1,506 s each on 32 vCPUs (AMD EPYC).", "LDA permittivity and Born charges by perturbation theory in VASP (40 atoms): 1,109 s on 32 vCPUs (AMD EPYC).", "LDA relaxation under constant forces in VASP, 2 runs (40 atoms): 300 to 444 s each on 32 vCPUs (AMD EPYC).", "LDA levels on a fine mesh in VASP (40 atoms): 233 s on 32 vCPUs (Intel Xeon).", "HSE06 single point in VASP, 3 runs (20 to 40 atoms): 255 to 1,409 s each on 32 vCPUs (AMD EPYC).", "dielectric-dependent hybrid single point in VASP (40 atoms): 1,506 s on 32 vCPUs (Intel Xeon).", "PBEsol relaxation in VASP, 6 runs (20 atoms): 97 to 380 s each on 16 vCPUs (AMD EPYC, Intel Xeon).", "PBEsol forces on displaced atoms in VASP, 4 runs (20 atoms): 868 to 1,289 s each on 16 vCPUs (AMD EPYC, Intel Xeon).", "r²SCAN+rVV10 relaxation in VASP, 3 runs (20 atoms): 293 to 1,237 s each on 16 vCPUs (AMD EPYC).", "PBEsol permittivity and Born charges by perturbation theory in VASP, 2 runs (20 atoms): 805 to 1,308 s each on 16 vCPUs (AMD EPYC).", "r²SCAN+rVV10 forces on displaced atoms in VASP, 5 runs (20 atoms): 537 to 840 s each on 16 vCPUs (AMD EPYC).", "LDA relaxation in VASP, 2 runs (20 atoms): 229 to 856 s each on 16 vCPUs (AMD EPYC).", "LDA forces on displaced atoms in VASP, 3 runs (20 atoms): 135 to 360 s each on 16 vCPUs (AMD EPYC).", "PBEsol levels on a fine mesh in VASP, 2 runs (20 atoms): 130 to 176 s each on 16 vCPUs (AMD EPYC)."]}